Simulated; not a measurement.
{"formula": "DyPdGa2", "space_group": "Cmcm", "property": "optical response and colour of a metal", "method": {"name": "r²SCAN", "program": "our DFT code", "known_error": "In our tests on 21 metals, its reflectance near 633 nm missed the measured one by 4 percentage points in the median, but by 19 to 28 in copper, TiN and AuAl₂, and in an earlier test by 38 in VN."}, "notes": ["The spectrum is that of independent particles, without local fields or spin–orbit coupling. The free electrons' damping isn't calculated, but taken as 0.1 eV. The transitions between bands are smeared by 0.1 eV, and their lifetimes, which would smooth peaks and dips, are left out.", "A reflectance is a flat surface's at normal incidence, and the colour is that of its mirror reflection in daylight. They and ε are means over polarisations. The film is free-standing and has that mean ε, and the sunlight is AM1.5G. The sphere is far smaller than the wavelength, and a value for a range is a mean over photon energy.", "The 4f electrons of Dy are held in the core, so every transition from or to them is missing.", "The lowest plasmon is taken as the first energy at which ε₁ rises through zero with an ε₂ under 2, or under 5 if that zero is sharp. The strongest peak of energy loss can lie far higher. Over 8 eV ε₁ often grazes zero, so the plasmon can be many eV wide, and another zero could have counted. Its energy hasn't been tested against measurement.", "The remaining notes are on the crystal's structure and ground state.", "Dy is calculated as trivalent, with its 4f electrons held in the core, so their moment and levels are left out. Its PAW file is pslibrary's, regenerated with an added f projector that was set by agreement with VASP."], "structure": {"cell": {"a": 4.407, "b": 10.066, "c": 6.561}, "sites": [["Dy", "4c", 0, 0.0895, 0.25], ["Pd", "4c", 0, 0.7996, 0.25], ["Ga", "8f", 0, 0.3731, 0.0545]], "relaxed_in": "r²SCAN", "starting_structure": "a calculated one from the Materials Project"}, "values": {"unscreened_plasma_energy_of_free_electrons_eV": 4.4, "least_unscreened_plasma_energy_over_polarisations_eV": 4.29, "polarisation_of_plasmon_and_onset": "none, as they are those of the mean ε", "lowest_plasmon_eV": 14.12, "interband_onset_eV": null, "reflectance_percent": {"450 nm": 48, "550 nm": 52, "633 nm": 53, "650 nm": 54}, "permittivity_at_633_nm": {"ε1": -1.4, "ε2": 18}, "interband_ε2": {"0.5 eV": 32, "0.75 eV": 27, "1 eV": 32, "1.25 eV": 32, "1.5 eV": 23, "2 eV": 17, "3 eV": 11, "5 eV": 10}, "plasmonic_quality_−ε1/ε2_at_633_nm": 0.08, "colour_CIELAB": {"L*": 77, "a*": -1, "b*": 4, "C*": 4}, "sunlight_absorbed_by_an_opaque_piece_percent": 43, "daylight_through_a_10_nm_film_percent": 27, "width_of_hyperbolic_range_eV": 0.0, "absorption_of_a_small_sphere_in_water_um2_per_um3": {"400 to 700 nm": 17, "700 to 1350 nm": 5.7}, "mean_interband_ε2_from_800_to_2500_nm": 29}, "ground_state": {"method": "r²SCAN", "program": "our DFT code", "energy_above_hull_meV_per_atom": 0, "magnetic_order_without_4f_moments": "none"}, "notes_on_the_results": {"notes": ["The free electrons' plasma energy is 4.40 eV (4.5 along a, 4.4 along b and 4.3 along c). The mean ε₁ first rises through zero at 0.88 eV, but with an ε₂ of 30 that is too damped to count as a plasmon. The lowest zero that is sharp, or has little loss, is the plasmon at 14.12 eV.", "Up to 8 eV, the mean ε₂ of the transitions between bands has a local peak of 36 at 1.1 eV. It is already over 1 at 0.3 eV, the lowest energy that is looked at, so no onset is given. A clear window, in which it stays under 1 just above the plasmon, is looked for only where the plasmon lies under 5 eV.", "At 633 nm, by axis, ε is 3.9 + 14i along a, −1.9 + 21i along b and −6.4 + 18i along c. Depending on the polarisation, it reflects 43% along a, 56% along b and 60% along c, a contrast of 17 points.", "The absorption of a small sphere of it in water has no strong, clear peak between 0.5 and 5 eV, but rises to 53 μm² per μm³ by 5 eV. The sphere's plasmon needs ε₁ near −3.5 and a small ε₂.", "From 1.62 eV to 4.73 eV, ε₁ is negative for one polarisation and positive for another, and that is the widest of several such stretches. But to count as hyperbolic it has to be larger in size than ε₂ in both, and no such range is 0.05 eV wide. Within that stretch it comes nearest at 2.20 eV, where ε is 5.8 + 14i along a, −2.6 + 20i along b and −5.4 + 14i along c."]}, "run_times": {"this_property": ["Our DFT code, r²SCAN single point with independent-particle optics (8 atoms, 480 k-points, 63 empty bands): 28 min on 4 vCPUs (AMD EPYC)."]}}